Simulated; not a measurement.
{"formula": "MnNbVO6", "space_group": "Cm", "property": "altermagnetism and spin splitting", "method": {"name": "r²SCAN+U (U = 1.7 eV on Mn and 1 eV on V)", "program": "dft", "known_error": "Its classing of a given order agreed with a second analysis for all 137 antiferromagnets in our tests, so it is as sure as the calculated order and structure."}, "notes": ["The remaining notes are on the crystal's structure and ground state.", "In our tests on oxides of divalent Mn or Ni, the gap in r²SCAN with a U was mostly too narrow, by up to 1.8 eV.", "r²SCAN+U can choose the wrong magnetic order, or give one to a crystal that really has none."], "values": {"is_altermagnet": false, "largest_spin_moment_within_a_sphere_μB": 4.13}, "structure": {"cell": {"a": 9.576, "b": 3.645, "c": 6.77, "beta": 114.39}, "sites": [["Mn", "2a", 0, 0, 0], ["Nb", "2a", 0.1835, 0, 0.6362], ["V", "2a", 0.8145, 0, 0.3481], ["O", "2a", 0.0184, 0, 0.7059], ["O", "2a", 0.3053, 0, 0.4169], ["O", "2a", 0.3506, 0, 0.8943], ["O", "2a", 0.663, 0, 0.1104], ["O", "2a", 0.6942, 0, 0.5458], ["O", "2a", 0.9713, 0, 0.2912]], "relaxed_in": "r²SCAN+U (U = 1.7 eV on Mn and 1 eV on V)", "starting_structure": "a calculated one from the Open Quantum Materials Database"}, "ground_state": {"method": "r²SCAN+U", "program": "dft", "energy_above_hull_meV_per_atom": 36, "magnetic_order": "antiferromagnetic"}, "notes_on_the_results": {"notes": ["In the calculated order, spins are parallel out to 5.12 Å, and opposed in all of the Mn–Mn pairs at 6.73 Å and in all at 6.77 Å. The real crystal's pattern can be another.", "It isn't an altermagnet, since a translation takes one spin's atoms to the other's, which makes the two spins' bands the same at every k-point. None of the orders that were searched is one."]}}